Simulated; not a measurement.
{"formula": "LaTcSiN", "space_group": "P4/nmm", "property": "electric field gradients and quadrupole couplings", "method": {"name": "r²SCAN", "program": "dft", "known_error": "In our tests on 74 crystals, 83 quadrupole couplings of various elements lay typically 10% from the measured ones, and within 25% four times in five, though small ones can be far off."}, "notes": ["The gradients are for atoms at rest. Vzz is the tensor's principal value of largest size. A coupling is the size of eQVzz/h, for the isotope's tabulated quadrupole moment Q (Stone, IAEA, INDC(NDS)-0833, 2021)."], "caution": "Some of these results are doubtful; see the notes after them.", "values": {"sites": {"La": {"Vzz_1e21_V_per_m2": -13.3, "asymmetry": 0.0, "isotope": "139La", "quadrupole_coupling_size_MHz": 66.2, "highest_NQR_line_MHz": 14.2}, "Tc": {"Vzz_1e21_V_per_m2": 7.18, "asymmetry": 0.0, "isotope": "99Tc", "quadrupole_coupling_size_MHz": 22.4, "highest_NQR_line_MHz": 3.73}, "Si": {"Vzz_1e21_V_per_m2": -0.49, "asymmetry": 0.0}, "N": {"Vzz_1e21_V_per_m2": -0.18, "asymmetry": 0.0, "Vzz_axis": "along c (towards a neighbouring Si)", "isotope": "14N", "quadrupole_coupling_size_MHz": 0.087, "highest_NQR_line_MHz": 0.065}}}, "structure": {"origin_choice": 2, "cell": {"a": 3.934, "c": 8.646}, "sites": [["La", "2c", 0.25, 0.25, 0.3466], ["Tc", "2a", 0.75, 0.25, 0], ["Si", "2c", 0.25, 0.25, 0.8348], ["N", "2c", 0.25, 0.25, 0.6298]], "relaxed_in": "r²SCAN", "starting_structure": "a calculated one from the Alexandria database"}, "ground_state": {"method": "r²SCAN", "program": "dft", "energy_above_hull_meV_per_atom": 0, "magnetic_order": "none"}, "notes_on_the_results": {"notes": ["By Löwdin's projections, N's p orbital along the axis of Vzz holds 1.39 electrons, and the two across it 1.43 each on average. These counts move charge from anions to cations, so they compare only between sites with like neighbours, and to about 0.03 electron. In our tests an imbalance of under 0.2 electron followed the gradient poorly.", "At La, Tc and Si, a coarser mesh of k-points may change the gradient by up to a quarter, or by 0.04 × 10²¹ V/m² where it is small."]}, "run_times": {"this_property": ["r²SCAN single point with electric field gradients (8 atoms, 2,904 k-points): 17 s on 16 vCPUs (Intel Xeon).", "r²SCAN single point with electric field gradients (8 atoms, 1,280 k-points): 40 s on 4 vCPUs (Intel Xeon).", "r²SCAN single point (8 atoms, 648 k-points): 30 s on 4 vCPUs (Intel Xeon).", "Together these used 9.2 vCPU-minutes."]}}